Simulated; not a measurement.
{"formula": "La2ScAlO6", "space_group": "P2_1/c", "property": "point defect", "of": {"defect": "Al on Sc's site"}, "method": {"name": "r²SCAN supercell at one k-point, searched from several starting structures in PBEsol, relaxed in VASP, given its energies by single points in our DFT code, corrected for its size, and set against HSE06's band edges", "program": "VASP 6.6.1 for the supercells' structures, with our DFT code for their energies, our DFT code for the band edges and the permittivity, and pydefect 0.10.1 for the correction", "known_error": "This sort of defect wasn't checked systematically, but donors' levels deeper than 0.1 eV were 0.4 eV from measured ones on average, and anion vacancies' 0.6 eV, and localised holes were up to 0.8 eV too deep; formation energies were 0.5 eV off for Schottky and Frenkel pairs, nearly all in halides, and a like calculation of neutral oxygen vacancies was 0.8 eV off. All those tests but the oxygen vacancies' had VASP's energies for the supercells, and not our DFT code's. The cells weren't relaxed again in our DFT code, which would usually change the energies only slightly. A capture's relaxation and emission peak are more sensitive to that."}, "notes": ["Charges from +2 to −2 were calculated, in a supercell of 80 atoms whose images lie 11.1 Å apart. There, at one mean-value k-point, away from Γ, VASP relaxed 16 defect structures with PBEsol, and then, with r²SCAN, the best at each charge that the defect held. A relaxation stops, often at its first step in the second functional, once it is predicted to gain under 4 meV more in the first or 8 meV in the second, and that gain is counted. One that runs out of steps may have up to 50 meV left. The size correction (after Kumagai and Oba) uses a static permittivity of 26 to 30 by axis.", "The remaining notes are on the crystal's structure and ground state.", "The gap in r²SCAN is typically 20 to 30% too narrow, by our tests."], "caution": "Some of these results are doubtful; see the notes after them.", "values": {"host_band_gap_eV": 5.91, "stable_charges": [2, 1, 0], "transition_levels": [{"charges": "+2/+1", "above_valence_band_eV": 0.42, "below_conduction_band_eV": 5.48}, {"charges": "+1/0", "above_valence_band_eV": 0.5, "below_conduction_band_eV": 5.41, "kind": "hole localised at the defect"}], "formation_energy_with_fermi_level_at_valence_band_top_eV": {"+2": null, "+1": -0.19, "0": 0.31}, "formation_energy_with_fermi_level_in_mid_gap_eV": 0.31, "growth_for_these_energies": {"favours_the_defect": "most", "chemical_potentials_from_elements_at_0_K_eV": {"Al": -6.92, "Sc": -7.99}, "in_equilibrium_with": ["the phases into which the crystal would decompose, in its place", "solid LaAlO₃ from the Materials Project", "solid LaScO₃ from the Materials Project"]}, "unpaired_electrons": {"+2": null, "+1": 1, "0": 0}, "capture_of_a_carrier": {"charge_before": 1, "captures": "electron", "zero_phonon_line_eV": 5.41, "relaxation_energy_eV": 0.89, "mean_phonon_energy_meV": 58, "huang_rhys_factor": 15.3, "classical_barrier_to_nonradiative_capture_eV": 5.72, "emission_peak_if_radiative_eV": 4.52, "emission_width_at_300_K_eV": 0.6}}, "structure": {"cell": {"a": 5.555, "b": 5.548, "c": 9.593, "beta": 125.12}, "sites": [["La", "4e", 0.257, 0.0227, 0.7509], ["Sc", "2a", 0, 0, 0], ["Al", "2d", 0.5, 0, 0.5], ["O", "4e", 0.1869, 0.0118, 0.2605], ["O", "4e", 0.2743, 0.7136, 0.0391], ["O", "4e", 0.3273, 0.2322, 0.0394]], "relaxed_in": "r²SCAN", "starting_structure": "a calculated one from the Alexandria database"}, "ground_state": {"method": "r²SCAN", "program": "our DFT code", "energy_above_hull_meV_per_atom": 17, "magnetic_order": "none"}, "notes_on_the_results": {"notes": ["Aligned by the mean electrostatic potential, HSE06's valence-band top lies 0.74 eV below r²SCAN's, and its conduction-band bottom 0.29 eV above r²SCAN's, whose gap is 4.88 eV with the supercell's settings. Unless it is said below, a deep level stays put while those edges move, so its depth changes by that edge's shift.", "The formation energies and levels are from single points in our DFT code with r²SCAN, at the same k-point, on the structures that VASP relaxed: the perfect cell's and the defect's at charges of +2 and 0, and also as the trapped hole distorts it. The elements' energies are our DFT code's too, as the chemical potentials are. The structures, the spins, the orbitals that decide which states count and the relaxation that follows a capture are VASP's. So are r²SCAN's own gap and band edges above, and the energy by which the perfect crystal traps a carrier, which therefore compares only roughly with the energies here.", "At the level (+1/0) the hole is localised on a single O (one with 2 Al and 4 La neighbours). Its energy is taken from the orbital that it empties, in the distorted cell with that orbital filled, since r²SCAN would spread it out, and moves with the valence-band top from r²SCAN to HSE06.", "At a charge of 0, it has 6 O at 1.96 Å, where Sc had 6 O at 2.08 Å. At a charge of +2, it has 6 O at 1.80 to 1.99 Å, where Sc had 6 O at 2.08 Å, and lies 0.3 Å off the site, and one O atom has moved 0.9 Å off its site, and two O have formed a bond of 1.55 Å. At a charge of +1 the defect has the localised hole. 53% of its orbital is on one O, with 24% in all on two more O nearby. The first O's 2 bonds to Al, of 1.96 to 2.01 Å, lengthen by between 0.01 and 0.12 Å, and its 4 bonds to La, of 2.43 to 3.03 Å, lengthen by between 0.01 and 0.12 Å.", "These energies put the crystal 17 meV per atom above its competing phases of other formulas, which is within the functional's error, so it is taken as level with them, which narrows the chemical potentials' range or fixes them.", "At a charge of +1 the defect can capture an electron from the conduction-band bottom, which frees 5.41 eV. The atoms then move, by 2.1 amu^½ Å in mass-weighted distance, and give 0.89 eV to phonons, so the emission peaks at 4.52 eV. Of that relaxation, 0.34 eV is the correction for the cell's size, mostly for the ions' polarisation beyond it. The motion and its forces are only those within the cell. By the forces that set off that motion, the phonons' mean energy is 58 meV, and so the Huang–Rhys factor is 15. That makes the band 0.54 eV wide at half its height in the cold, and 0.60 eV at 300 K. The two states' parabolas cross 5.7 eV up, which is the classical barrier to capture without light. Any error in HSE06's gap passes into these energies. Stiff modes rule the phonons' mean energy, so the Huang–Rhys factor is a lower bound. The electron is taken from its band's edge, though by this method it first traps itself in this crystal, by 0.56 eV, which would lower the zero-phonon line by as much. In our tests in GaN, this method's emission peaks were 0.15 to 0.9 eV too low.", "Much of the conduction-band bottom lies on La, whose 4f levels r²SCAN misplaces, so the defect's levels are less sure than usual.", "By this method a hole also traps itself in the perfect crystal, by at least 0.32 eV, so no more than the rest of its depth binds it to the defect.", "O₂ is taken as no richer than at 1000 K and 1 bar, and all else is at 0 K. With the Fermi level near enough to the valence-band top its energy is below zero, so it would form until it had pushed the Fermi level back.", "By this method, the last hole at a charge of +2 is bound hardly more deeply, if at all, than one that traps itself in the perfect crystal, which gains at least 0.32 eV with its self-interaction avoided. So it may belong or pass to the host, and that charge may not be stable. The charge +1 is stable by only 0.04 eV, which is within this method's error, so it may not be stable at all. An electron that might trap itself beside it wasn't sought. This Al has no valence electron left to give once the defect's charge is 0, so at +2 the further holes are on the host's atoms. Only the nearest neighbours are listed, so longer bonds may be left out. HSE06 often makes so wide a gap too narrow, by a few tenths of an eV or, in the widest, by over 2 eV, so levels may lie further from one edge or both than is given, and one just inside the true gap may be missed. The edges' error also passes into the formation energies of charged states, and of those with a shallow or localised carrier.", "With two or more holes, this defect may have a lower structure than the search found, since the atoms around it can then bond or move in more ways than were tried. So the values that this is likeliest to change aren't given, and the others are for the structures that were found."]}, "run_times": {"this_property": ["Our DFT code, r²SCAN single point (20 atoms, 36 k-points): 9 s on 4 vCPUs (Intel Xeon).", "Our DFT code, HSE06 single point with band energies (20 atoms, 24 k-points, bands at 4 k-points): 1.7 min on 16 vCPUs (AMD EPYC).", "Our DFT code, r²SCAN single point with band energies (20 atoms, 72 k-points, bands at 4 k-points): 17 s on 4 vCPUs (Intel Xeon).", "Our DFT code, r²SCAN DFPT Γ-point phonons, permittivity and Born charges with their ground state (20 atoms, 36 k-points, further k-points of its own for the field's response): 44 s on 16 vCPUs (AMD EPYC).", "pydefect, finite-size charge corrections, 19 runs: 2 to 5 s each on 4 vCPUs (AMD EPYC), summing to 53 s.", "Our DFT code, r²SCAN single point, 4 runs (80 atoms, 1 k-point): from 24 s to 42 s on 4 vCPUs (Intel Xeon), summing to 2.3 min.", "Our DFT code, r²SCAN single point with band energies (20 atoms, 72 k-points, bands at 14 k-points): 41 s on 4 vCPUs (Intel Xeon).", "Its runs, timed or not, include those on the perfect crystal, and any on an element, but not those behind its hull of competing phases."]}}